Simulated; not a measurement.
{"formula": "ZrRhSb", "space_group": "F-43m", "property": "point defect", "of": {"defect": "Sn on Sb's site"}, "method": {"name": "HSE06 supercell at one k-point, with the atoms held where r²SCAN left them after a search in PBEsol, and corrected for its size", "program": "VASP 6.6.1, with our DFT code for the band gap and the permittivities, and pydefect 0.10.1 for the correction"}, "notes": ["Charges from +1 to −1 were calculated, in a supercell of 48 atoms whose images lie 10.9 Å apart. There, at one mean-value k-point, away from Γ, VASP relaxed nine defect structures with PBEsol, and then, with r²SCAN, the best at each charge that the defect held. A relaxation stops, often at its first step in the second functional, once it is predicted to gain under 4 meV more in the first or 8 meV in the second, and that gain is counted. One that runs out of steps may have up to 50 meV left. The size correction (after Kumagai and Oba) uses a static permittivity of 22.", "This method can miss carriers that trap themselves on low-spin Co in its oxides, so it may miss one on Rh here, and a shallow level may in truth be deep.", "Only the nearest neighbours are listed, so longer bonds may be left out.", "A shallow level's depth isn't the hybrid's own, since the model takes its mass and permittivity from the study in r²SCAN.", "The remaining notes are on the crystal's structure and ground state.", "The gap in r²SCAN is typically 20 to 30% too narrow, by our tests."], "values": {"host_band_gap_eV": 1.54, "stable_charges": [0, -1], "transition_levels": [{"charges": "0/-1", "above_valence_band_eV": 0.03, "below_conduction_band_eV": 1.51, "kind": "shallow acceptor"}]}, "structure": {"cell": {"a": 6.296}, "sites": [["Zr", "4a", 0, 0, 0], ["Rh", "4c", 0.25, 0.25, 0.25], ["Sb", "4b", 0.5, 0.5, 0.5]], "relaxed_in": "r²SCAN", "starting_structure": "a calculated one from the Materials Project"}, "ground_state": {"method": "r²SCAN", "program": "our DFT code", "energy_above_hull_meV_per_atom": 0, "magnetic_order": "none"}, "notes_on_the_results": {"notes": ["VASP then ran HSE06 on three of the defect's structures and on the perfect cell, with the atoms held. Those are the states that were stable in r²SCAN or might become so, and the hybrid hasn't tested any other charge. The valence-band top is the perfect cell's highest level, moved by r²SCAN's step from its k-point to the true top, and the gap of 1.5 eV is HSE06's by our DFT code. These values leave out spin–orbit coupling, which narrows the ground state's gap by 0.05 eV.", "As the Fermi level rises through the gap, the defect's charge goes from 0 to −1. (0/−1) is shallow: no deeper state of its hole was found, and a hydrogen-like model with a calculated band mass of 0.89 free-electron masses binds it by roughly 0.026 eV. No positive state was found to be stable in the gap (though the crossing (+1/−1) lies only 0.10 eV inside the valence band).", "Counting from the valence-band top, the study from r²SCAN's energies, in the same gap, has (0/−1) shallow, about 0.026 eV from the valence-band top by a hydrogen-like model.", "At a charge of −1, it has 4 Rh at 2.76 Å and 6 Zr at 3.13 Å, where Sb had 4 Rh at 2.73 Å and 6 Zr at 3.15 Å."], "on_the_method": {"known_error": "Only two deep acceptors' levels were checked, which were 0.06 and 0.13 eV deeper than measured."}}, "run_times": {"this_property": ["Our DFT code, r²SCAN single point (3 atoms, 5×5×5 k-mesh): 5 s on 4 vCPUs (Intel Xeon).", "Our DFT code, HSE06 single point with band energies (3 atoms, 6×6×6 k-mesh, bands at 3 k-points): 20 s on 16 vCPUs (Intel Xeon).", "Our DFT code, r²SCAN single point with band energies (3 atoms, 7×7×7 k-mesh, bands at 4 k-points): 7 s on 4 vCPUs (Intel Xeon).", "Our DFT code, r²SCAN DFPT Γ-point phonons, permittivity and Born charges with their ground state (3 atoms, 6×6×6 k-mesh, further k-points of its own for the field's response): 19 s on 4 vCPUs (AMD EPYC).", "pydefect, finite-size charge corrections, 11 runs: 2 to 3 s each on 4 vCPUs (AMD EPYC), summing to 23 s.", "Its runs, timed or not, include those on the perfect crystal, and the semilocal search for the defect's structures."]}}